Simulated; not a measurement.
{"formula": "NaTl3Zn2F8", "space_group": "P-3m1", "property": "band gap", "method": {"name": "HSE06, without phonons or spin–orbit coupling, but for the values that name the coupling", "program": "dft", "known_error": "In our tests on ten halides of Tl or Pb, HSE06 without spin–orbit coupling missed the measured gap by 0.3 eV on average, either way."}, "notes": ["The change that spin–orbit coupling makes to the gap is from HSE06 made self-consistent with it.", "In our tests on five halides of Tl or Pb, HSE06's gap with the coupling was 0.4 to 1.0 eV narrower than the measured one."], "structure": {"cell": {"a": 5.981, "c": 7.711}, "sites": [["Na", "1a", 0, 0, 0], ["Tl", "1b", 0, 0, 0.5], ["Tl", "2d", "1/3", "2/3", 0.1444], ["Zn", "2d", "1/3", "2/3", 0.7063], ["F", "2d", "1/3", "2/3", 0.4639], ["F", "6i", 0.1652, 0.8348, 0.8062]], "relaxed_in": "r²SCAN", "starting_structure": "a calculated one from the Alexandria database"}, "values": {"band_gap_eV": 5.07, "gap_type": "indirect", "valence_top_at": "M", "conduction_bottom_at": "L", "least_direct_gap_eV": 5.14, "least_direct_gap_at": "L", "band_gap_with_spin_orbit_eV": 4.91, "least_direct_gap_with_spin_orbit_eV": 4.98}, "ground_state": {"method": "r²SCAN", "program": "dft", "energy_above_hull_meV_per_atom": 62, "band_gap_eV": 4.27, "band_gap_with_spin_orbit_eV": 4.1, "magnetic_order": "none"}, "run_times": {"this_property": ["HSE06 single point with band energies, 2 runs (14 atoms): 13 s (18 k-points, bands at 2 k-points) and 22 s (36 k-points, bands at 3 k-points) on 16 vCPUs (Intel Xeon).", "HSE06+SOC single point with band energies (14 atoms, 18 k-points, bands at 2 k-points): 2.4 min on 16 vCPUs (Intel Xeon).", "Together these used 48 vCPU-minutes."]}}